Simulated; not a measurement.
{"formula": "ScZrFe2", "space_group": "Fm-3m", "property": "magnetic ordering temperature, exchange couplings and magnons", "method": {"name": "r²SCAN linear response, with a classical Monte Carlo", "program": "The DFT code and UppASD 6.0.2"}, "notes": ["The spins are turned slightly, with all the electrons free to relax, and the energy is mapped on E = −Σ J e·e over pairs of unit vectors, so a positive J favours parallel spins.", "The model leaves out anisotropy, which can hold a collinear order against a small gain.", "The Curie–Weiss temperature is much rougher than an ordering temperature, and can have the wrong sign where couplings compete.", "A coupling's neighbours are the number of such pairs that an atom of its first site has, on average.", "The remaining notes are on the crystal's structure and ground state.", "r²SCAN puts the magnetic metals Cr, Fe and Co too low in energy beside many of their compounds, so one that has been made can seem unstable, most of all where that element is among its competing phases.", "r²SCAN can give a metal moments that are too large, or that the real one lacks, and can choose the wrong order."], "caution": "Some of these results are doubtful; see the notes after them.", "values": {"neel_temperature_K": null, "mean_field_temperature_K": null, "curie_weiss_temperature_K": 1290, "model_keeps_the_order": false, "magnon_bandwidth_meV": null, "mean_spins_with_what_they_induce_μB": {"Fe": 1.13}, "chief_couplings": [{"pair": "Fe–Fe", "distance_Å": 3.2, "neighbours": 4, "spins": "parallel", "J_meV": 55.4}, {"pair": "Fe–Fe", "distance_Å": 3.2, "neighbours": 2, "spins": "opposed", "J_meV": 37.5}, {"pair": "Fe–Fe", "distance_Å": 4.53, "neighbours": 4, "spins": "parallel", "J_meV": -5.0}, {"pair": "Fe–Fe", "distance_Å": 4.53, "neighbours": 8, "spins": "opposed", "J_meV": -0.2}, {"pair": "Fe–Fe", "distance_Å": 5.54, "neighbours": 4, "spins": "opposed", "J_meV": -4.6}, {"pair": "Fe–Fe", "distance_Å": 5.54, "neighbours": 4, "spins": "opposed", "J_meV": -2.8}, {"pair": "Fe–Fe", "distance_Å": 6.4, "neighbours": 4, "spins": "parallel", "J_meV": 9.4}, {"pair": "Fe–Fe", "distance_Å": 6.4, "neighbours": 2, "spins": "parallel", "J_meV": 7.1}, {"pair": "Fe–Fe", "distance_Å": 7.16, "neighbours": 16, "spins": "parallel", "J_meV": 0.6}, {"pair": "Fe–Fe", "distance_Å": 7.16, "neighbours": 8, "spins": "opposed", "J_meV": 0.2}]}, "structure": {"cell": {"a": 6.401}, "sites": [["Sc", "4a", 0, 0, 0], ["Zr", "4b", 0.5, 0.5, 0.5], ["Fe", "8c", 0.25, 0.25, 0.25]], "relaxed_in": "r²SCAN", "starting_structure": "a calculated one from the Alexandria database"}, "ground_state": {"method": "r²SCAN", "program": "dft", "energy_above_hull_meV_per_atom": 205, "magnetic_order": "antiferromagnetic"}, "notes_on_the_results": {"notes": ["With all its spins parallel, the crystal lies 5.4 meV per spin above this order in r²SCAN, which is far more than in the model. So its spins don't follow the model, and none of these values can be relied on.", "In this calculation it is a metal.", "All of one atom's couplings add up to: Fe +243 meV. In such a sum each counts as positive where it favours this order. The model fades them out between 12 and 24 Å, and each sum is of the faded ones, though the chief couplings are given whole. Pairs that the crystal's symmetry relates have different couplings in this order, which no Heisenberg model on a rigid lattice would give. The couplings are therefore averaged, and then add up to: Fe +188 meV. In the model, parallel spins lie 72 meV per spin below this order, with the structure held.", "Cooled in UppASD, the model ends in another collinear order, 72 meV per spin below this order. That gain is 43.4% of the cooled state's energy. In that state the Fe–Fe pairs at 3.20 Å that are opposed in this order have a mean cosine of +1.00, and the Fe–Fe pairs at 5.54 Å that are opposed in this order have a mean cosine of +1.00. That is for the averaged couplings. With those that were calculated, a small turn lowers this order's energy markedly, so a canted state or another order may lie lower.", "In a classical Monte Carlo (UppASD) the cooled state orders at 1020 K, against 1290 K in mean field. Since that state isn't the collinear order that was calculated, neither of its temperatures is given as a value. Couplings from small turns may not hold so far from the calculated order, so they suggest only that turning some spins would lower it. Moments this small change their size as they turn, which the model leaves out, so the temperatures may be wrong by a factor of two or more.", "The response is on a k-mesh of 864 points, with a smearing of 0.1 eV.", "A metal's distant couplings converge slowly. In our test on 142 metals of up to 16 atoms, by the force theorem, a k-mesh 1.5 times as fine, with the couplings faded out by 36 Å, changed the mean-field temperature by a median 1%. It changed those stiffnesses and magnon speeds that we would give as values by a median 3%, and one in ten by over 14%, and it reversed the order's stability against small turns in 9 of the metals."]}, "run_times": {"this_property": ["r²SCAN single point (8 atoms, 108 k-points, spin-polarised, light settings): 5 s on 4 vCPUs (AMD EPYC).", "r²SCAN single point with exchange couplings (8 atoms, 864 k-points, spin-polarised): 8.0 min on 8 vCPUs (Intel Xeon).", "UppASD, classical Heisenberg Monte Carlo temperature scan with the model's ground state (4 spins and 3,580 couplings per cell, supercells of some thousands of spins): 8.2 min on 4 vCPUs (AMD EPYC).", "Together these used 97 vCPU-minutes."]}}